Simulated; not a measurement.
{"formula": "Ca2GaAlO5", "space_group": "Ima2", "property": "second-order optical susceptibility", "method": {"name": "r²SCAN perturbation theory to third order, for the electrons at low frequency with the ions held", "program": "The DFT code, with our own scripts for the figures over directions", "known_error": "In our tests on 17 crystals with gaps over 1.5 eV in r²SCAN, a main entry was typically 15% from the one measured with infrared light and at worst 3 times it, in NaNO₂, and small entries were far rougher."}, "notes": ["The response has local fields but no excitons, and keeps r²SCAN's own gap, which is about 3.4 eV on its k-mesh, though a mesh can miss the band edges.", "d is half of χ⁽²⁾, in Voigt's notation with x, y and z along a, b and c. Symmetry, and Kleinman's at low frequency, gives the entries that aren't listed, and all change sign in the inverted crystal.", "A powder's d is Kurtz and Perry's root mean square over orientations, which ignores phase matching. The largest d is a size, without its sign.", "Miller's ratio is the powder's d over the cube of the mean linear susceptibility.", "A direction in square brackets is a lattice vector's.", "The remaining notes are on the crystal's structure and ground state.", "The gap in r²SCAN is typically 20 to 30% too narrow, by our tests."], "structure": {"cell": {"a": 14.725, "b": 5.388, "c": 5.236}, "sites": [["Ca", "8c", 0.1056, 0.0222, 0], ["Ga", "4b", 0.25, 0.5685, 0.0443], ["Al", "4a", 0, 0, 0.4926], ["O", "4b", 0.25, 0.6117, 0.4026], ["O", "8c", 0.0095, 0.7475, 0.2435], ["O", "8c", 0.1375, 0.0549, 0.4733]], "relaxed_in": "r²SCAN", "starting_structure": "a calculated one from the Open Quantum Materials Database"}, "values": {"powder_d_pm_per_V": 0.73, "largest_d_with_pump_and_harmonic_polarised_alike_pm_per_V": 1.16, "light_polarised_for_that_d": "along [102]", "d_pm_per_V": {"d31": -1.04, "d32": -0.37, "d33": 0.19}, "refractive_indices_for_light_polarised": {"along a": 1.884, "along b": 1.829, "along c": 1.834}, "miller_ratio_pm_per_V": 0.051}, "ground_state": {"method": "r²SCAN", "program": "dft", "energy_above_hull_meV_per_atom": 0, "magnetic_order": "none"}, "run_times": {"this_property": ["r²SCAN DFPT Raman tensors and χ⁽²⁾ with their ground state (18 atoms, 3×3×3 k-mesh, 5×5×5 k-mesh for the density and further k-points of its own for the field's response): 65 s on 16 vCPUs (Intel Xeon)."]}}